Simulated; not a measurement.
{"title": "HF breaking the Si–N back bond (to *N) of (*N)₂(*NH)SiF, with NH₃ as the proton's relay, on amorphous Si₃N₄ with 4.3 F and 4.3 NH per nm², at site 2", "sort": "cleavage of a back bond", "process": "chemical etching, by neutral molecules or atoms in a vacuum, with no ions, light or solvent", "equation": "(*N)₂(*NH)SiF + HF(g) + NH₃(g) → (*N)(*NH)SiF₂ + *NH + NH₃(g)", "notation": "A star marks an atom that is bound to the rest of the solid, a dot a dangling bond, and (g) one molecule or atom in the gas.", "surface": "amorphous Si₃N₄ with 4.3 F and 4.3 NH per nm². The values are those of this slab's site 2 alone, and a glass's other sites can differ widely, even with the same formula.", "molecules": ["HF, hydrogen fluoride", "NH₃, ammonia"], "series": [{"series": "A molecule breaks one of a surface atom's bonds (the etchant: HF; the surface: amorphous Si₃N₄ with 4.3 F and 4.3 NH per nm²; the site: 2; the bond: to *N (a back bond); the atom's end groups: F; the atom's bonds to the solid: 3)", "what_changes": "the proton's relay", "here": "NH₃"}, {"series": "A molecule breaks one of a surface atom's bonds (the etchant: HF; the proton's relay: NH₃; the surface: amorphous Si₃N₄ with 4.3 F and 4.3 NH per nm²; the site: 2; the atom's end groups: F; the atom's bonds to the solid: 3; the kind of bond: one to the solid)", "what_changes": "the bond", "here": "to *N (a back bond)"}, {"series": "A molecule breaks one of a surface atom's bonds (the etchant: HF; the proton's relay: NH₃; the atom's end groups: F; the atom's bonds to the solid: 3; the kind of bond: one to the solid)", "what_changes": "the surface and its site, and where an atom has unlike bonds the one that breaks", "here": "amorphous Si₃N₄ with 4.3 F and 4.3 NH per nm²; site 2; (*N)₂(*NH)SiF; bond to *N (a back bond)"}, {"series": "A molecule breaks one of a surface atom's bonds (the etchant: HF; the proton's relay: NH₃; the surface: amorphous Si₃N₄ with 4.3 F and 4.3 NH per nm²; the site: 2; the atom's end groups at first: F; the kind of bond: one to the solid; the earlier steps' gas: HF)", "what_changes": "the number of earlier steps on that atom, and where an atom has unlike bonds the one that breaks", "here": "0, (*N)₂(*NH)SiF, bond to *N (a back bond)"}], "method": {"slab": "The slab was cut from a glass that learned NEP potentials quenched from the melt, and that r²SCAN+rVV10 relaxed to zero stress. Its lower part is held, and the cut bonds there are capped with H. The learned PET-MAD-S 1.6 annealed both the glass and the slab's top, and r²SCAN+rVV10 then chose among several forms. For this record DFT relaxed all but the 39 held atoms of the slab's 95 (Si₃₁N₄₁H₁₈F₅), in a periodic cell of 10.73 by 10.87 Å at 87° (1.16 nm²) that is 25 Å high. The cell's sides and the held atoms' places were set beforehand, with our DFT code, another plane-wave PAW code.", "dft": "Plane-wave PAW DFT in VASP 6.6.1, with a cutoff of 500 eV, the Γ point alone, Gaussian smearing of 0.01 eV and a dipole correction. Each gas is one molecule in a box, at the same cutoff. The PAW datasets are VASP's F_GW_new, H_GW, N_GW_new and Si, whose projectors are applied in real space on slabs. Structures were converged on r²SCAN+rVV10's own forces, to 0.03 eV/Å unless a doubt says otherwise, by our optimiser, in which a learned potential only chooses the next point. Each energy is then a single point from a fresh start, with its total moment held at a whole number. Where a closed shell on a slab had orbitals that polarise easily, or a narrow gap, a start with opposed moments was tried too, and a triplet if that won, if the gap was narrow or, in r²SCAN+rVV10, if one atom had filled and empty levels close together. A molecule with a small gap was tried at other total moments. Other methods began from r²SCAN+rVV10's moments, and on a slab kept an open shell's total. The lowest state is given, and that search can miss a lower one. The values in HSE06-D3(BJ), rev-vdW-DF2 and RPBE are such single points on r²SCAN+rVV10's structures, and not those methods' own minima or saddles. RPBE has no dispersion term, so can put a state that dispersion binds, as it does a large adsorbed molecule, far too high. Short launches in RPBE start each run, seed its spins, and print the charges of r²SCAN+rVV10's orbitals, which they then hold still. Their energies and forces, of which VASP can warn, aren't used. HSE06's exact exchange is on VASP's coarser grid (PRECFOCK = Fast), which by an estimate puts about 1% of such cases off by 0.02 to 0.05 eV, or over 10% of a small value.", "search": "Paths were searched with the potential PET-MAD (PET-MAD-S 1.6, learned from r²SCAN without spin), with D3(BJ) added. From 2 choices of reacting atoms it relaxed 162 poses with the bonds half made, tried to climb from 12 of them to saddles, and drove the bonds from 42 other starts, and found 2 paths, repeats included. 2 of the lowest paths were then tried in DFT. The record gives one that runs downhill from the gas if there is one, and otherwise the lowest, preferring those without side reactions. Each saddle has a negative curvature in DFT, and was followed down on both sides. A lower path, or another reaction altogether, may exist. Any barrier between the gas and the path's start wasn't searched for in DFT. Beside those counts, a second search from 27 new starts, with another learned potential, offered DFT one further path. The path that is given came from it. The lowest product was also sought by a second search, from new starts. Adsorbed forms were then sought again, by 236 relaxations on PET-MAD, this time also keeping those in which a proton passes to a base. DFT relaxed none of the new forms.", "zero_point_terms": "They are harmonic, from the vibrations of 14 atoms at and around the reacting bonds, with all the others held. DFT's are from central differences of 0.03 Å, which soften the turning of an X–H, so that a free H₂'s or HF's reads up to about 200i cm⁻¹. "}, "known_errors": ["Where 17 saddles from the same search were set against experiments, mostly for small molecules on silicon and metals, r²SCAN+rVV10's energy from the gas was off by 0.38 eV on average (70% of their mean size), and too low in 16. Against seven measured activation energies of eliminations from silanes, halodisilanes and germanes in the gas, r²SCAN+rVV10 with zero-point terms was off by 0.18 eV on average (8%), and missed our mark on the changes between like reactions (0.28 eV off, or about 100% of their mean size). On those molecules ωB97M-V (7%) and CCSD(T) (5%) met our marks. The highest step of one atom's removal didn't predict the measured activation energies of eight whole etches of Si and SiO₂, and missed our mark. Three of those, all by halogens or their atoms, had a stage for which no path to a stable product was found, and the other five were off by 0.8 eV on average (about 80%). These checks, and any counts of repeated searches, are from calculations in our DFT code, another code. The quickest 26 of 28 steps that were searched afresh in both codes had the same sort of outcome, though in one a search found only a part of the path. Their r²SCAN+rVV10 barriers and other energies differed by a mean 0.018 eV (under 2%), and by at most 0.05 eV but for two reaction energies (0.13 and 0.28 eV), whose searches probably found different products. The other 2 weren't compared.", "In a random 44 steps with a whole barrier, a harder search from another seed moved that by a mean 0.04 eV (3%), and lowered no highest saddle by over 0.05 eV, but in two it found only a barrier 0.3 or 0.5 eV (5 or 48%) higher. Of eight with a partial or stray path, it lowered one by 1.05 eV (75% of those barriers' mean). Of 11 with no barrier, it gave a saddle in one. ", "Energies are electronic ones, extrapolated to no smearing, with no zero-point, thermal or entropy terms and no spin–orbit coupling. They hold for this slab and coverage, and the slab's size wasn't varied for this case.", "A lower adsorbed form may still lie nearby. "], "doubts": ["This is one patch of 1.2 nm² of one glass, whose sites differ from each other and from other patches'. Its top has tetrahedra that share an edge, which may be unusually reactive."], "reacting_bonds": {"mechanism_searched": "The reacting Si atom gains F, and the N atom from which it parts gains H. The proton goes by way of NH₃, which takes it and gives up one of its own.", "site_and_mechanism": "by a relay", "bonds_to_form": ["Si62–F96", "N98–H97", "N48–H99"], "bonds_to_break": ["F96–H97", "N98–H99", "Si62–N48"]}, "outcome": "Two saddles were found on the path. The step's largest rise is from the path's end to the products apart.", "values": [{"quantity": "barrier", "definition": "The energy of saddle 1 less that of the adsorbed complex. It's the path's largest rise from a minimum to a later saddle. The path itself starts 0.04 eV above the latter, and no barrier between those two was calculated. Each method takes its own largest such value, among the sound states that it calculated, so in rev-vdW-DF2 it's from intermediate 1 to saddle 2; and in RPBE it's from the adsorbed complex to saddle 2.", "eV": {"r²SCAN+rVV10": 0.36, "HSE06-D3(BJ)": 0.47, "rev-vdW-DF2": 0.46, "RPBE": 0.74}, "agreement": "The slab's 3 methods with dispersion span 0.11 eV, or 31% of r²SCAN+rVV10's value.", "zero_point_term_to_add_eV": {"r²SCAN+rVV10": 0.0}}, {"quantity": "saddle's energy from the gas", "definition": "The energy of saddle 1 less that of the reactants apart. It's negative where the saddle lies below the gas's level. Each method takes its own largest such value, among the sound states that it calculated, so in rev-vdW-DF2 and RPBE it's from the reactants apart to saddle 2.", "eV": {"r²SCAN+rVV10": -1.1, "HSE06-D3(BJ)": -0.92, "rev-vdW-DF2": -1.01, "RPBE": -0.02}, "agreement": "The slab's 3 methods with dispersion agree on the sign, and span 0.18 eV, or 16% of r²SCAN+rVV10's value.", "zero_point_term_to_add_eV": {"r²SCAN+rVV10": 0.17}}, {"quantity": "reverse barrier", "definition": "The energy of saddle 1 less that of the path's end. It's the largest such rise on the way back from the path's end. Each method takes its own largest such value, among the sound states that it calculated, so in rev-vdW-DF2 and RPBE it's from the path's end to saddle 2.", "eV": {"r²SCAN+rVV10": 1.69, "HSE06-D3(BJ)": 1.74, "rev-vdW-DF2": 1.38, "RPBE": 1.75}, "agreement": "The slab's 3 methods with dispersion span 0.36 eV, or 21% of r²SCAN+rVV10's value.", "zero_point_term_to_add_eV": {"r²SCAN+rVV10": -0.06}}, {"quantity": "largest rise", "definition": "Each method's own largest rise from one state to a later one, between the reactants and the products, among the states that it calculated. In r²SCAN+rVV10 it's from the path's end to the products apart.", "eV": {"r²SCAN+rVV10": 0.5, "HSE06-D3(BJ)": 0.49, "rev-vdW-DF2": 0.47, "RPBE": 0.74}, "agreement": "The slab's 3 methods with dispersion span 0.03 eV, or 6% of r²SCAN+rVV10's value.", "zero_point_term_to_add_eV": {"r²SCAN+rVV10": -0.06}}, {"quantity": "adsorption energy", "definition": "The energy of the adsorbed complex less that of the reactants apart. It's negative where the gas binds, before it reacts. Only places near the reacting sites were searched.", "eV": {"r²SCAN+rVV10": -1.46, "HSE06-D3(BJ)": -1.38, "rev-vdW-DF2": -1.39, "RPBE": -0.77}, "agreement": "The slab's 3 methods with dispersion agree on the sign, and span 0.08 eV, or 5% of r²SCAN+rVV10's value. RPBE, without dispersion, has the same sign as r²SCAN+rVV10.", "zero_point_term_to_add_eV": {"r²SCAN+rVV10": 0.17}}, {"quantity": "reaction energy", "definition": "The energy of the products apart less that of the reactants apart. It's negative where the step releases energy. The surface after was relaxed from this path's end, and may not be in its lowest form.", "eV": {"r²SCAN+rVV10": -2.29, "HSE06-D3(BJ)": -2.17, "rev-vdW-DF2": -1.93, "RPBE": -1.71}, "agreement": "The slab's 3 methods with dispersion agree on the sign, and span 0.36 eV, or 16% of r²SCAN+rVV10's value. RPBE, without dispersion, has the same sign as r²SCAN+rVV10.", "zero_point_term_to_add_eV": {"r²SCAN+rVV10": 0.17}}, {"quantity": "reaction energy before anything leaves", "definition": "The energy of the path's end less that of the reactants apart.", "eV": {"r²SCAN+rVV10": -2.79, "HSE06-D3(BJ)": -2.66, "rev-vdW-DF2": -2.4, "RPBE": -1.77}, "agreement": "The slab's 3 methods with dispersion agree on the sign, and span 0.39 eV, or 14% of r²SCAN+rVV10's value. RPBE, without dispersion, has the same sign as r²SCAN+rVV10.", "zero_point_term_to_add_eV": {"r²SCAN+rVV10": 0.23}}, {"quantity": "desorption energy of what leaves", "definition": "The energy of the products apart less that of the path's end. It includes the surface's relaxation afterwards, and no barrier to it was searched for.", "eV": {"r²SCAN+rVV10": 0.5, "HSE06-D3(BJ)": 0.49, "rev-vdW-DF2": 0.47, "RPBE": 0.06}, "agreement": "The slab's 3 methods with dispersion agree on the sign, and span 0.03 eV, or 6% of r²SCAN+rVV10's value. RPBE, without dispersion, has the same sign as r²SCAN+rVV10.", "zero_point_term_to_add_eV": {"r²SCAN+rVV10": -0.06}}], "rate_constants": {"about": "log₁₀ of rates in s⁻¹ over one saddle at one site, by harmonic transition-state theory. Each takes its method's energies, and r²SCAN+rVV10's quantum vibrations of the atoms that the zero-point terms cover, with those under 50 cm⁻¹ raised to that. The spread is that of the methods with dispersion. It isn't the whole error, since tunnelling, other paths, anharmonic motion and the other atoms' entropy are left out. None is given where a barrier is too low for the theory, or from a molecule that the method binds by under 3kT. They haven't been checked against measurements, and aren't rates of growth or etching.", "tables": [{"of": "From the adsorbed complex over saddle 1. The molecule can desorb instead, so this doesn't rank gases by how readily they react. Another stretch of the step rises by more than this barrier, so the whole step can be slower. In rev-vdW-DF2 and RPBE another of the path's rises is larger, so there the step can be slower than this.", "rates": [{"celsius": 25, "log10_per_second": {"r²SCAN+rVV10": 6.3, "HSE06-D3(BJ)": 4.5, "rev-vdW-DF2": 6.1, "RPBE": 2.7}, "spread_in_decades": 1.8}, {"celsius": 250, "log10_per_second": {"r²SCAN+rVV10": 8.9, "HSE06-D3(BJ)": 7.9, "rev-vdW-DF2": 8.8, "RPBE": 6.9}, "spread_in_decades": 1.0}, {"celsius": 600, "log10_per_second": {"r²SCAN+rVV10": 10.3, "HSE06-D3(BJ)": 9.7, "rev-vdW-DF2": 10.3, "RPBE": 9.1}, "spread_in_decades": 0.6}]}, {"of": "Backwards from the path's end over saddle 1. The molecule can desorb instead, so this doesn't rank gases by how readily they react.", "rates": [{"celsius": 25, "log10_per_second": {"r²SCAN+rVV10": -15.7, "HSE06-D3(BJ)": -16.6, "rev-vdW-DF2": -10.4, "RPBE": null}, "spread_in_decades": 6.2}, {"celsius": 250, "log10_per_second": {"r²SCAN+rVV10": -4.0, "HSE06-D3(BJ)": -4.5, "rev-vdW-DF2": -1.0, "RPBE": null}, "spread_in_decades": 3.5}, {"celsius": 600, "log10_per_second": {"r²SCAN+rVV10": 2.2, "HSE06-D3(BJ)": 1.9, "rev-vdW-DF2": 4.0, "RPBE": null}, "spread_in_decades": 2.1}]}]}, "notes": ["Where two minima follow each other on the path, the saddle between them wasn't located. They can differ in conformation or in bonding.", "A separate search over sites and conformers found no product of this equation alone that lies more than 0.05 eV below this path's."], "states": {"about": "All of these are r²SCAN+rVV10's, unless a key names another method. An atom's number is its place in the cell, and a bonded neighbour is any atom within about 1.3 times the sum of the covalent radii, which at a saddle can be a mere contact. Energies count from the surface before the step, with any arriving gas far away. An imaginary wavenumber is from DFT's curvature along a direction that the optimiser's model gave, so its size is roughly a lower limit. Stiff vibrations are the harmonic ones above 1300 cm⁻¹, of the atoms around the reacting bonds alone. A slab's gap and edges are those of the whole thin slab at its k-points, surface states and underside included, so they aren't the material's own. Where a molecule has no bound empty level, its LUMO is a state of its box. The dipole is the whole cell's, and is positive where its positive end is on top. Bader's charges are from VASP's smooth valence density, in basins that critic2 found, and in tests lay up to 0.23 e from those of our DFT code (about 6% of Si's, and 10% of H's). ", "in_order": [{"state": "the surface before the step", "is": "a minimum", "lengths_Å": {"Si62–N48": 1.84}, "stiff_vibrations_per_cm": [3591], "bonded_neighbours_Å": {"N48": "Si31 1.73, Si62 1.84, Si61 1.85", "Si62": "F92 1.59, N68 1.69, N56 1.80, N48 1.84"}, "bader_charges_e": {"N48": -2.25, "Si62": 3.11}, "gap_eV": {"r²SCAN+rVV10": 4.04, "HSE06-D3(BJ)": 4.97}, "band_edges_from_the_vacuum_eV": {"r²SCAN+rVV10": {"highest_filled": -6.24, "lowest_empty": -2.2}, "HSE06-D3(BJ)": {"highest_filled": -6.93, "lowest_empty": -1.96}}, "dipole_e_Å": -0.63}, {"state": "the first arriving gas", "is": "a molecule of HF", "lengths_Å": {"F96–H97": 0.92}, "stiff_vibrations_per_cm": [4055], "bonded_neighbours_Å": {"F96": "H97 0.92", "H97": "F96 0.92"}, "bader_charges_e": {"F96": -0.77, "H97": 0.77}, "homo_lumo_gap_eV": {"r²SCAN+rVV10": 9.72, "HSE06-D3(BJ)": 10.73}}, {"state": "the second arriving gas", "is": "a molecule of NH₃", "lengths_Å": {"N98–H99": 1.01}, "stiff_vibrations_per_cm": [1663, 1665, 3449, 3570, 3574], "bonded_neighbours_Å": {"N98": "H100 1.01, H99 1.01, H101 1.01", "H99": "N98 1.01"}, "bader_charges_e": {"N98": -1.23, "H99": 0.41}, "homo_lumo_gap_eV": {"r²SCAN+rVV10": 6.21, "HSE06-D3(BJ)": 6.75}}, {"state": "the adsorbed complex", "is": "a minimum off the path, the lowest that was found with the gas whole, which may lie at another site", "energy_eV": -1.46, "lengths_Å": {"N98–H97": 1.38, "F96–H97": 1.07, "N98–H99": 1.02, "F96–H87": 1.71, "H101–N72": 2.21}, "bonded_neighbours_Å": {"N72": "H90 1.01, Si69 1.74, Si59 1.76", "H87": "N68 1.03", "F96": "H97 1.07", "H97": "F96 1.07", "N98": "H100 1.01, H99 1.02, H101 1.02", "H99": "N98 1.02", "H101": "N98 1.02"}, "bader_charges_e": {"N72": -1.96, "H87": 0.54, "F96": -0.8, "H97": 0.68, "N98": -1.28, "H99": 0.47, "H101": 0.48, "sum over the atoms from the gas": 0.0}, "gap_eV": {"r²SCAN+rVV10": 4.03, "HSE06-D3(BJ)": 4.96}, "dipole_e_Å": -0.52}, {"state": "the path's start", "is": "a minimum", "energy_eV": -1.42, "lengths_Å": {"Si62–F96": 3.55, "N98–H97": 1.42, "N48–H99": 6.42, "F96–H97": 1.04, "N98–H99": 1.01, "Si62–N48": 1.84}}, {"state": "saddle 1", "is": "a saddle", "energy_eV": -1.1, "lengths_Å": {"Si62–F96": 2.16, "N98–H97": 1.2, "N48–H99": 5.78, "F96–H97": 1.23, "N98–H99": 1.02, "Si62–N48": 2.0}, "angles_deg": {"H97–F96–Si62": 108, "N48–Si62–F96": 155, "F96–H97–N98": 179, "H99–N98–H97": 111, "N98–H99–N48": 70, "Si62–N48–H99": 29}, "imaginary_wavenumber_per_cm": 215, "bonded_neighbours_Å": {"N48": "Si31 1.73, Si61 1.81, Si62 2.00", "Si62": "F92 1.61, F96 2.16, N68 1.69, N56 1.80, N48 2.00", "F96": "H97 1.23, Si62 2.16", "H97": "N98 1.20, F96 1.23", "N98": "H99 1.02, H101 1.02, H100 1.03, H97 1.20", "H99": "N98 1.02"}, "bader_charges_e": {"N48": -2.22, "Si62": 3.11, "F96": -0.81, "H97": 0.64, "N98": -1.28, "H99": 0.49}, "gap_eV": {"r²SCAN+rVV10": 4.16, "HSE06-D3(BJ)": 4.98}, "dipole_e_Å": -0.01}, {"state": "intermediate 1", "is": "a minimum", "energy_eV": -1.72, "lengths_Å": {"Si62–F96": 1.63, "N98–H97": 1.02, "N48–H99": 5.21, "F96–H97": 2.12, "N98–H99": 1.02, "Si62–N48": 3.11}, "bonded_neighbours_Å": {"N48": "Si31 1.67, Si61 1.68", "Si62": "F92 1.60, F96 1.63, N68 1.67, N56 1.71", "F96": "Si62 1.63", "H97": "N98 1.02", "N98": "H101 1.02, H99 1.02, H97 1.02, H100 1.08", "H99": "N98 1.02"}, "bader_charges_e": {"N48": -2.2, "Si62": 3.19, "F96": -0.86, "H97": 0.54, "N98": -1.27, "H99": 0.51}, "gap_eV": {"r²SCAN+rVV10": 3.88, "HSE06-D3(BJ)": 4.41}, "dipole_e_Å": 0.27}, {"state": "intermediate 2", "is": "a minimum", "energy_eV": -1.57, "lengths_Å": {"Si62–F96": 1.6, "N98–H97": 1.01, "N48–H99": 1.98, "F96–H97": 4.49, "N98–H99": 1.05, "Si62–N48": 3.47}}, {"state": "saddle 2", "is": "a saddle", "energy_eV": -1.41, "lengths_Å": {"Si62–F96": 1.6, "N98–H97": 1.01, "N48–H99": 1.35, "F96–H97": 4.47, "N98–H99": 1.3, "Si62–N48": 3.52}, "angles_deg": {"H97–F96–Si62": 37, "N48–Si62–F96": 158, "F96–H97–N98": 100, "H99–N98–H97": 107, "N98–H99–N48": 169, "Si62–N48–H99": 61}, "imaginary_wavenumber_per_cm": 1060, "stiff_vibrations_per_cm": [1448, 1610, 1641, 1708, 3398, 3471, 3492, 3577], "bonded_neighbours_Å": {"N48": "H99 1.35, Si31 1.70, Si61 1.70", "Si62": "F92 1.59, F96 1.60, N68 1.69, N56 1.70", "F96": "Si62 1.60", "H97": "N98 1.01", "N98": "H97 1.01, H100 1.02, H101 1.02, H99 1.30", "H99": "N98 1.30, N48 1.35"}, "bader_charges_e": {"N48": -2.12, "Si62": 3.2, "F96": -0.85, "H97": 0.49, "N98": -1.33, "H99": 0.49}, "gap_eV": {"r²SCAN+rVV10": 4.29, "HSE06-D3(BJ)": 5.03}, "dipole_e_Å": -0.64}, {"state": "the path's end", "is": "a minimum", "energy_eV": -2.79, "lengths_Å": {"Si62–F96": 1.59, "N98–H97": 1.02, "N48–H99": 1.02, "F96–H97": 4.38, "N98–H99": 4.43, "Si62–N48": 3.37}, "stiff_vibrations_per_cm": [1646, 1651, 3427, 3483, 3492, 3544, 3556], "bonded_neighbours_Å": {"N48": "H99 1.02, Si31 1.72, Si61 1.74", "Si62": "F92 1.59, F96 1.59, N56 1.69, N68 1.69", "F96": "Si62 1.59", "H97": "N98 1.02", "N98": "H97 1.02, H101 1.02, H100 1.02", "H99": "N48 1.02"}, "bader_charges_e": {"N48": -1.97, "Si62": 3.2, "F96": -0.85, "H97": 0.44, "N98": -1.27, "H99": 0.45}, "gap_eV": {"r²SCAN+rVV10": 4.35, "HSE06-D3(BJ)": 5.08}, "dipole_e_Å": -0.52}, {"state": "the surface after the step", "is": "a minimum", "lengths_Å": {"Si62–F96": 1.59, "N48–H99": 1.01, "Si62–N48": 3.38}, "stiff_vibrations_per_cm": [3482, 3520], "bonded_neighbours_Å": {"N48": "H99 1.01, Si31 1.72, Si61 1.74", "Si62": "F96 1.59, F92 1.60, N56 1.69, N68 1.69", "F96": "Si62 1.59", "H99": "N48 1.01"}, "bader_charges_e": {"N48": -1.97, "Si62": 3.2, "F96": -0.85, "H99": 0.45}, "gap_eV": {"r²SCAN+rVV10": 4.37, "HSE06-D3(BJ)": 5.09}, "band_edges_from_the_vacuum_eV": {"r²SCAN+rVV10": {"highest_filled": -6.42, "lowest_empty": -2.05}, "HSE06-D3(BJ)": {"highest_filled": -7.11, "lowest_empty": -2.02}}, "dipole_e_Å": -0.72}, {"state": "the leaving gas", "is": "a molecule of NH₃", "lengths_Å": {"N98–H97": 1.01}, "stiff_vibrations_per_cm": [1662, 1666, 3449, 3571, 3572], "bonded_neighbours_Å": {"H97": "N98 1.01", "N98": "H97 1.01, H100 1.01, H101 1.01"}, "bader_charges_e": {"H97": 0.41, "N98": -1.2}, "homo_lumo_gap_eV": {"r²SCAN+rVV10": 6.21, "HSE06-D3(BJ)": 6.76}}]}, "structures": {"about": "Positions in Å of the reacting groups and the atoms that hold them, with the vacuum along +z. The minima and saddles are r²SCAN+rVV10's. The slab is periodic in its plane, so two bonded atoms may be printed a cell apart.", "the path's start": "Si31 7.49 3.03 9.82; N48 7.79 2.45 11.42; N56 4.75 1.27 12.23; Si61 9.42 2.75 12.24; Si62 6.47 1.74 12.49; N68 7.39 0.39 12.90; F92 6.29 2.78 13.69; F96 5.71 -0.57 15.07; H97 5.09 0.22 15.37; N98 4.20 1.28 15.68; H99 4.19 1.54 16.66; H100 4.44 2.10 15.14; H101 3.25 1.00 15.42", "saddle 1": "Si31 7.50 3.02 9.86; N48 7.80 2.43 11.45; N56 4.75 1.28 12.21; Si61 9.41 2.74 12.23; Si62 6.43 1.69 12.71; N68 7.49 0.39 12.91; F92 6.33 3.04 13.58; F96 5.71 0.91 14.59; H97 4.78 1.62 14.97; N98 3.87 2.31 15.31; H99 4.19 3.06 15.92; H100 3.42 2.73 14.49; H101 3.15 1.78 15.79", "saddle 2": "Si31 7.56 3.01 9.84; N48 8.02 2.64 11.44; N56 4.52 1.14 12.39; Si61 9.52 2.79 12.23; Si62 5.75 0.97 13.55; N68 7.24 0.41 12.97; F92 5.89 2.27 14.45; F96 5.26 -0.05 14.67; H97 7.20 3.93 14.10; N98 6.82 4.19 13.20; H99 7.31 3.36 12.33; H100 5.81 4.23 13.24; H101 7.21 5.09 12.93", "the path's end": "Si31 7.53 3.04 9.79; N48 8.08 2.57 11.35; N56 4.54 1.15 12.37; Si61 9.56 2.79 12.23; Si62 5.85 1.15 13.43; N68 7.28 0.39 12.92; F92 6.17 2.66 13.85; F96 5.42 0.45 14.79; H97 4.19 4.64 15.06; N98 4.51 5.21 14.29; H99 7.35 2.66 12.05; H100 3.80 5.93 14.15; H101 5.36 5.68 14.59"}, "run_times": ["search for the lowest product with the learned potential PET-MAD and D3(BJ), 2 runs (97 to 101 atoms): 333 to 349 s each on 16 vCPUs (Intel Xeon).", "search for the step's paths with the learned potential PET-MAD and D3(BJ) (101 atoms): 11,272 s on 16 vCPUs (AMD EPYC).", "starts for a second search with the learned potential PET-MAD and D3(BJ) (101 atoms): 280 s on 8 vCPUs (AMD EPYC).", "searches for saddles and their ends with a learned potential, and not DFT (101 atoms): 129 s on one shared H100.", "single points on a second search's paths with the learned potential PET-MAD and D3(BJ) (101 atoms): 54 s on 4 vCPUs (Intel Xeon).", "r²SCAN+rVV10 relaxation in VASP, with the learned potential PET-MAD choosing the steps, 9 runs (95 to 101 atoms): 179 to 381 s each on 32 vCPUs (AMD EPYC, Intel Xeon).", "r²SCAN+rVV10 single point in VASP, after a rough start in RPBE, 15 runs (95 to 101 atoms): 177 to 364 s each on 32 vCPUs (AMD EPYC, Intel Xeon).", "r²SCAN+rVV10 relaxation of a molecule in VASP, with the learned potential PET-MAD choosing the steps, 4 runs (2 to 4 atoms): 81 to 112 s each on 8 vCPUs (AMD EPYC, Intel Xeon).", "r²SCAN+rVV10 single point of a molecule in VASP, after a rough start in RPBE, 4 runs (2 to 4 atoms): 89 to 102 s each on 8 vCPUs (AMD EPYC).", "r²SCAN+rVV10 search for saddles and their ends in VASP, with the learned potential PET-MAD choosing the steps (101 atoms): 3,755 s on 32 vCPUs (Intel Xeon).", "first guesses at the step's saddles with the learned potential PET-MAD and D3(BJ) (97 atoms): 375 s on 16 vCPUs (AMD EPYC).", "relaxations with a learned potential, and not DFT (97 atoms): 32 s on one shared H100.", "checks of the proposed structures with the learned potential PET-MAD and D3(BJ) (97 atoms): 23 s on 8 vCPUs (AMD EPYC).", "rev-vdW-DF2 single point of a molecule in VASP, after a rough start in RPBE, 3 runs (2 to 4 atoms): 33 to 35 s each on 8 vCPUs (AMD EPYC).", "RPBE single point of a molecule in VASP, after a rough start in RPBE, 3 runs (2 to 4 atoms): 20 to 21 s each on 8 vCPUs (AMD EPYC).", "HSE06-D3(BJ) single point of a molecule in VASP, after a rough start in RPBE, 3 runs (2 to 4 atoms): 27 to 31 s each on 8 vCPUs (AMD EPYC).", "rev-vdW-DF2 single point in VASP, after a rough start in RPBE, 7 runs (95 to 101 atoms): 115 to 154 s each on 16 vCPUs (AMD EPYC, Intel Xeon).", "RPBE single point in VASP, after a rough start in RPBE, 7 runs (95 to 101 atoms): 107 to 134 s each on 16 vCPUs (AMD EPYC, Intel Xeon).", "HSE06-D3(BJ) single point in VASP, after a rough start in RPBE, 7 runs (95 to 101 atoms): 220 to 305 s each on 32 vCPUs (AMD EPYC, Intel Xeon).", "r²SCAN+rVV10 force constants by finite differences in VASP, 7 runs (95 to 101 atoms): 3,068 to 9,271 s each on 32 vCPUs (AMD EPYC, Intel Xeon).", "r²SCAN+rVV10 force constants by finite differences in VASP, 3 runs (2 to 4 atoms): 263 to 536 s each on 8 vCPUs (AMD EPYC).", "search for adsorbed complexes with the learned potential PET-MAD and D3(BJ), 2 runs (101 atoms): 597 to 602 s each on 16 vCPUs (Intel Xeon)."]}